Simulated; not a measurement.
{"material": "amorphous SiO₂/largely crystalline HfO₂ with an oxide layer of 50% In and 50% Li, at 3.6×10¹⁴ cations/cm²", "family": "thinner and thicker dipole layers between amorphous silica and largely crystalline hafnia", "design": {"dopant": "Li", "codopant": "In", "share": 50, "cations": 4}, "added_cations_1e14_per_cm2": {"In": 1.81, "Li": 1.81}, "method": "Learned potentials made this structure. NEP89 quenched the two films, and PET-MAD relaxed them, and then, with every mass set to 25 u, melted the middle of the stack at 5000 K, held it at 3200 K for 4.5 ps, cooled it to 1400 K in 9 ps and then to 100 K, and relaxed it. r²SCAN at 500 eV (PAW, Γ point, dipole correction) then relaxed it for up to 12 steps, towards 0.12 eV/Å. Atoms tagged 0 stayed where the potentials put them, and those tagged 2 moved as one body. The undoped stacks' and crystalline oxides' values were calculated beforehand in the DFT code, with the same PAW files. A threshold shift is the vacuum step of a blank, which is the same stack with a layer of HfO₂, less this stack's. The blank's layer has as many cations as this one. What HSE06 adds to the blank is taken from a blank with eight. No cell was tested for whether bonds still join the silica to the hafnia.", "check_against_measurements": "At this dose the method failed its check. With La, Al and Y, mean shifts from the blank were 0.165 V off, where predicting no shift gives 0.166, though the three came out in the measured order. From the stack with no layer, which wasn't the check's zero, they were 0.05 V off. The measured values were interpolated or scaled from other doses, and the other elements and quantities are unchecked at this one. No measured shift was compared for In. No measured shift was compared for Li.", "limits": "There is no silicon channel, gate metal or fixed charge, and the layer was put at the interface by hand. The potentials have no explicit long-range electrostatics. PET-MAD's energies favour large dipoles more than r²SCAN's do, so it probably exaggerates differences between layers. The slab's free faces can set its gap. The melt's height is fixed by an assumed volume for each oxide, which the added thickness mostly repeats.", "note": "This is one small glass. Its step scatters from glass to glass by 0.6 to 1.2 V, depending on the layer, so only the mean of many is a prediction. A state's shares are as the DFT code divides it among the atoms, and another division would give other shares.", "zero_of_the_shifts": "The blank only adds HfO₂ to HfO₂, which should shift nothing, yet its vacuum step lies 0.21 ± 0.05 V from that of the stack with no layer, for an unknown cause. So the zero of these shifts is unsure by about that much, and those from the blank were mostly more negative than the measured ones.", "threshold_shift_of_all_cells_V": {"mean": -0.477, "standard_error": 0.083, "cells": 128, "mean_from_the_stack_with_no_layer": -0.264}, "r2SCAN": {"vacuum_step_hafnia_less_silica_eV": -1.256, "slab_gap_eV": 3.88, "highest_filled_state_shares": {"Si": 0.02, "O": 0.95, "Hf": 0.02, "In": 0.01, "Li": 0.0}, "lowest_empty_state_shares": {"Si": 0.01, "O": 0.52, "Hf": 0.21, "In": 0.25, "Li": 0.01}, "threshold_shift_V": -0.551, "largest_force_left_eV_per_angstrom": 0.073, "dopants": {"In": {"effective_coordination_number": 4.72, "oxygen_bond_angstrom": 2.138, "share_of_its_oxygens_on_Si": 0.1, "share_of_its_oxygens_on_Hf": 0.9}, "Li": {"effective_coordination_number": 4.29, "oxygen_bond_angstrom": 2.098, "share_of_its_oxygens_on_Si": 0.3, "share_of_its_oxygens_on_Hf": 0.9}}, "Si_O_Si_bridges": 44, "oxygens_on_one_Si": 8, "O_O_bonds": 0}, "structure_from_the_learned_potentials": {"cell_angstrom": [10.5, 10.5, 27.0], "elements": "Si O O Si O O Si O O O O O O O O O O O Si Si O Si O O O O Si Si O O Si O O Si Si O Si O Si Si O O O O Si Si O O O O O O O Si Si O O O Si Si Si O O Si O O O Si O O O Si O Hf Hf O Hf O O O Hf O O Hf O O O O O O Hf Hf Hf O O O O Hf O Hf Hf O O Hf Hf O O Hf O Hf Hf O Hf O Hf O Hf O O O O O Hf O O Hf O O O Hf O O O O O O O O O O O Hf O Hf O In In O O O Li Li", "tags": "11011001011100100110111101100100010001010000011110010010001101101000101011122212211221222112121122221112122112222112111122112212112121122122111211111111", "positions_angstrom": [[3.281, 9.425, 13.167], [3.283, 6.614, 9.647], [6.627, 9.704, 5.241], [9.498, 2.202, 11.866], [7.823, 6.414, 12.014], [6.718, 4.893, 7.435], [4.509, 2.993, 8.148], [5.902, 2.883, 8.959], [7.6, 8.615, 7.533], [0.27, 1.823, 12.808], [5.271, 6.029, 11.553], [7.117, 9.816, 9.974], [5.556, 5.339, 5.098], [1.045, 4.351, 5.759], [3.605, 10.09, 9.796], [8.348, 3.036, 8.098], [1.243, 9.675, 5.372], [7.266, 4.765, 10.05], [1.958, 6.146, 10.504], [0.204, 8.68, 6.149], [4.244, 8.356, 12.343], [7.68, 10.249, 11.444], [2.443, 10.338, 12.121], [0.831, 7.195, 10.015], [4.457, 6.346, 7.218], [8.821, 0.856, 11.27], [4.085, 6.708, 12.47], [7.862, 9.688, 6.318], [9.864, 2.401, 6.062], [1.527, 4.591, 10.259], [4.021, 10.445, 8.258], [7.293, 3.114, 5.65], [2.915, 6.08, 5.125], [1.016, 3.098, 9.769], [3.371, 5.82, 8.28], [4.822, 3.277, 6.569], [7.117, 3.914, 8.679], [10.086, 2.968, 10.541], [1.555, 5.878, 6.014], [6.746, 6.102, 10.839], [3.652, 4.265, 8.698], [3.831, 10.454, 5.137], [1.917, 5.953, 7.596], [3.85, 1.557, 8.347], [6.113, 4.17, 6.096], [2.231, 0.179, 10.539], [6.758, 7.258, 9.688], [9.741, 9.225, 16.293], [6.45, 0.307, 12.329], [1.891, 1.73, 5.99], [5.171, 9.845, 7.276], [1.916, 1.782, 10.259], [8.015, 0.734, 6.807], [0.844, 2.901, 6.495], [8.003, 7.578, 13.129], [9.223, 9.119, 5.64], [2.683, 10.059, 7.422], [0.941, 3.118, 8.108], [0.236, 8.562, 9.349], [7.639, 8.507, 9.158], [2.395, 0.167, 5.936], [9.044, 7.2, 14.291], [8.302, 8.999, 12.338], [8.362, 2.306, 6.628], [0.933, 9.831, 10.062], [4.749, 7.971, 5.219], [0.517, 7.113, 5.757], [4.431, 6.442, 5.603], [9.169, 8.367, 9.649], [0.293, 8.938, 7.756], [8.47, 3.025, 12.815], [5.069, 9.499, 5.677], [4.066, 6.252, 14.016], [6.104, 2.049, 17.706], [8.916, 0.552, 16.51], [3.688, 9.147, 20.083], [4.806, 7.399, 20.371], [6.171, 0.396, 21.844], [2.608, 8.506, 14.305], [3.687, 5.653, 20.083], [4.804, 0.398, 20.369], [10.347, 2.101, 16.032], [4.593, 2.087, 16.337], [7.469, 9.142, 21.472], [3.688, 2.15, 20.081], [10.448, 5.461, 16.045], [8.939, 5.645, 20.083], [6.215, 2.142, 19.885], [8.613, 0.392, 21.894], [7.578, 0.466, 14.869], [9.134, 7.031, 16.294], [2.221, 9.146, 21.476], [1.093, 5.418, 17.657], [3.364, 3.9, 21.895], [2.193, 0.908, 15.127], [7.944, 5.406, 16.765], [8.613, 3.89, 21.893], [4.803, 3.901, 20.369], [8.618, 7.394, 21.9], [7.466, 2.141, 21.47], [6.18, 9.812, 14.029], [10.487, 7.255, 18.055], [7.412, 0.266, 17.764], [2.218, 2.148, 21.471], [3.748, 7.436, 15.707], [0.922, 3.898, 21.845], [8.94, 9.142, 20.082], [3.594, 0.193, 16.353], [4.992, 5.734, 16.254], [10.057, 7.394, 20.375], [10.053, 3.893, 20.37], [0.969, 9.137, 19.892], [7.468, 5.643, 21.472], [10.148, 0.547, 18.227], [6.179, 9.108, 17.819], [3.37, 7.4, 21.902], [1.046, 2.196, 17.814], [6.595, 7.904, 13.896], [4.28, 10.438, 14.016], [4.921, 0.334, 18.197], [6.217, 9.14, 19.888], [6.176, 7.394, 21.845], [4.062, 4.03, 15.552], [2.792, 8.844, 16.898], [6.172, 3.897, 21.843], [2.218, 5.649, 21.475], [5.459, 3.562, 14.319], [0.965, 2.142, 19.887], [5.465, 3.92, 18.197], [1.141, 2.314, 14.463], [6.216, 5.644, 19.887], [2.414, 6.188, 16.355], [0.966, 5.642, 19.889], [10.299, 3.864, 18.283], [2.283, 3.685, 17.285], [3.364, 0.4, 21.894], [8.938, 2.141, 20.079], [5.22, 9.196, 15.998], [0.927, 7.393, 21.85], [0.922, 0.398, 21.845], [7.643, 2.515, 16.461], [6.292, 5.803, 17.733], [5.04, 7.437, 18.271], [10.054, 0.392, 20.37], [2.346, 3.871, 14.476], [0.931, 9.242, 17.696], [7.186, 2.574, 14.306], [2.244, 0.638, 17.789], [2.534, 6.316, 12.005], [7.513, 7.733, 17.394], [1.458, 5.659, 14.687], [9.064, 3.932, 16.739]]}, "structure_after_r2SCAN": {"cell_angstrom": [10.5, 10.5, 27.0], "elements": "Si O O Si O O Si O O O O O O O O O O O Si Si O Si O O O O Si Si O O Si O O Si Si O Si O Si Si O O O O Si Si O O O O O O O Si Si O O O Si Si Si O O Si O O O Si O O O Si O Hf Hf O Hf O O O Hf O O Hf O O O O O O Hf Hf Hf O O O O Hf O Hf Hf O O Hf Hf O O Hf O Hf Hf O Hf O Hf O Hf O O O O O Hf O O Hf O O O Hf O O O O O O O O O O O Hf O Hf O In In O O O Li Li", "tags": "11011001011100100110111101100100010001010000011110010010001101101000101011122212211221222112121122221112122112222112111122112212112121122122111211111111", "positions_angstrom": [[3.408, 9.464, 13.044], [3.257, 6.649, 9.625], [6.627, 9.704, 5.241], [9.58, 2.233, 11.735], [7.782, 6.489, 11.981], [6.718, 4.893, 7.435], [4.509, 2.993, 8.148], [5.898, 2.897, 8.97], [7.6, 8.615, 7.533], [0.375, 1.921, 12.658], [5.253, 6.014, 11.439], [7.058, 9.956, 9.872], [5.556, 5.339, 5.098], [1.045, 4.351, 5.759], [3.623, 10.092, 9.792], [8.348, 3.036, 8.098], [1.243, 9.675, 5.372], [7.29, 4.813, 10.014], [1.933, 6.187, 10.484], [0.204, 8.68, 6.149], [4.314, 8.377, 12.162], [7.617, 10.481, 11.308], [2.466, 10.363, 12.081], [0.785, 7.221, 10.004], [4.457, 6.346, 7.218], [8.962, 0.828, 11.173], [4.113, 6.749, 12.356], [7.862, 9.688, 6.318], [9.864, 2.401, 6.062], [1.546, 4.62, 10.259], [4.021, 10.445, 8.258], [7.293, 3.114, 5.65], [2.915, 6.08, 5.125], [1.065, 3.126, 9.737], [3.371, 5.82, 8.28], [4.822, 3.277, 6.569], [7.117, 3.914, 8.679], [10.101, 2.991, 10.396], [1.555, 5.878, 6.014], [6.741, 6.139, 10.783], [3.652, 4.265, 8.698], [3.831, 10.454, 5.137], [1.917, 5.953, 7.596], [3.85, 1.557, 8.347], [6.113, 4.17, 6.096], [2.253, 0.217, 10.513], [6.76, 7.342, 9.686], [10.071, 9.551, 15.994], [6.531, 0.741, 12.225], [1.891, 1.73, 5.99], [5.171, 9.845, 7.276], [1.971, 1.824, 10.242], [8.015, 0.734, 6.807], [0.844, 2.901, 6.495], [7.904, 7.651, 13.087], [9.223, 9.119, 5.64], [2.683, 10.059, 7.422], [0.941, 3.118, 8.108], [0.222, 8.614, 9.353], [7.625, 8.595, 9.157], [2.395, 0.167, 5.936], [9.153, 7.497, 14.056], [7.884, 9.15, 12.306], [8.362, 2.306, 6.628], [0.956, 9.876, 10.032], [4.749, 7.971, 5.219], [0.517, 7.113, 5.757], [4.431, 6.442, 5.603], [9.148, 8.513, 9.697], [0.293, 8.938, 7.756], [8.552, 3.114, 12.586], [5.069, 9.499, 5.677], [4.146, 6.301, 13.907], [6.426, 2.392, 17.406], [9.219, 0.876, 16.208], [4.025, 9.485, 19.797], [5.142, 7.736, 20.086], [6.507, 0.734, 21.558], [2.794, 8.538, 14.198], [4.023, 5.99, 19.798], [5.14, 0.735, 20.083], [10.64, 2.422, 15.756], [4.939, 2.397, 16.032], [7.806, 9.479, 21.187], [4.025, 2.488, 19.796], [10.855, 5.891, 15.726], [9.275, 5.982, 19.798], [6.551, 2.48, 19.6], [8.95, 0.729, 21.609], [7.793, 0.588, 14.666], [9.482, 7.376, 16.042], [2.557, 9.484, 21.191], [1.411, 5.733, 17.385], [3.701, 4.237, 21.61], [2.492, 1.194, 14.889], [8.359, 5.732, 16.569], [8.95, 4.228, 21.608], [5.139, 4.238, 20.084], [8.954, 7.731, 21.615], [7.802, 2.479, 21.184], [6.393, 9.94, 13.832], [10.822, 7.595, 17.8], [7.764, 0.623, 17.52], [2.554, 2.486, 21.186], [4.164, 7.707, 15.606], [1.258, 4.236, 21.56], [9.276, 9.479, 19.797], [3.92, 0.54, 16.131], [5.429, 6.001, 15.952], [10.394, 7.731, 20.089], [10.39, 4.231, 20.084], [1.305, 9.474, 19.607], [7.805, 5.98, 21.187], [10.463, 0.867, 17.935], [6.557, 9.464, 17.561], [3.706, 7.738, 21.617], [1.352, 2.525, 17.533], [6.568, 7.936, 13.978], [4.459, 10.483, 13.778], [5.261, 0.678, 17.937], [6.553, 9.477, 19.603], [6.513, 7.731, 21.56], [4.286, 4.414, 15.204], [3.162, 9.16, 16.69], [6.508, 4.234, 21.558], [2.554, 5.986, 21.19], [5.591, 3.82, 13.934], [1.301, 2.479, 19.602], [5.822, 4.25, 17.937], [1.407, 2.549, 14.18], [6.552, 5.981, 19.602], [2.882, 6.443, 16.266], [1.302, 5.98, 19.604], [10.613, 4.189, 17.983], [2.598, 3.973, 16.985], [3.7, 0.737, 21.608], [9.274, 2.478, 19.794], [5.551, 9.574, 15.793], [1.263, 7.73, 21.565], [1.259, 0.736, 21.559], [7.905, 2.796, 16.079], [6.664, 6.124, 17.457], [5.367, 7.765, 17.936], [10.39, 0.73, 20.085], [2.539, 4.135, 14.189], [1.264, 9.573, 17.408], [7.192, 2.64, 13.982], [2.567, 0.968, 17.54], [2.524, 6.384, 11.981], [7.861, 8.071, 17.132], [1.897, 6.083, 14.309], [9.384, 4.218, 16.338]]}, "run_times": ["melt and quench of 2 cells with the learned potential PET-MAD, 64 runs (152 atoms): 3,425 to 6,943 s each on 4 vCPUs (AMD EPYC, Intel Xeon).", "r²SCAN relaxation, 128 runs (152 atoms): 103 to 882 s each on 16 vCPUs (AMD EPYC, Intel Xeon).", "HSE06 single point, 4 runs (152 atoms): 341 to 690 s each on 16 vCPUs (AMD EPYC, Intel Xeon)."]}